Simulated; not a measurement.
{"formula": "LiCaIrH6", "space_group": "F-43m", "property": "refractive index and optical absorption", "method": {"name": "r²SCAN by independent particles, moved to HSE06's gap, without excitons, local fields, phonons or spin–orbit coupling", "program": "dft", "known_error": "In our tests on 54 crystals with direct gaps over 1.2 eV, it missed the refractive index measured below the gap by 3% on average, while Abbe numbers were about a quarter too high, and absorption near the edge was often only half the measured."}, "notes": ["If p, d or f levels of Ir form a band edge, spin–orbit coupling mixes them, which can brighten a weak or forbidden transition, though not one that parity forbids.", "If this gap lies between the filled and the empty d levels of Ir, excitations within that shell can absorb light far below it.", "The onsets share the error of HSE06's gap. In our tests on nine compounds of Pd, Pt or Ir without moments, none an oxide, fluoride or chloride, HSE06 missed the measured gap by 0.3 eV on average, either way.", "The remaining notes are on the crystal's structure and ground state.", "The gap in r²SCAN is typically 20 to 30% too narrow, by our tests.", "With spin–orbit coupling a gap in r²SCAN is usually too narrow, so it needn't be nearer the real one than the gap without."], "caution": "Some of these results are doubtful; see the notes after them.", "structure": {"cell": {"a": 7.002}, "sites": [["Li", "4a", 0, 0, 0], ["Ca", "4b", 0.5, 0.5, 0.5], ["Ir", "4c", 0.25, 0.25, 0.25], ["H", "24g", 0.0125, 0.25, 0.25]], "relaxed_in": "r²SCAN", "starting_structure": "a calculated one, made by putting other elements into a structure from the Materials Project or the Crystallography Open Database and relaxing it with the learned potential PET-OMat"}, "values": {"refractive_index_at_long_wavelengths": 1.99, "electronic_permittivity": 3.97, "refractive_index_at_589_nm": 2.04, "abbe_number": 33, "onset_of_direct_absorption_at_1_per_μm_eV": 5.42, "onset_above_band_gap_eV": 0.65, "onset_of_direct_absorption_at_10_per_μm_eV": 5.92, "direct_absorption_at_589_nm_per_μm": 0, "efficiency_of_an_ideal_solar_cell_0.5_μm_thick_by_direct_absorption_percent": 0.0}, "ground_state": {"method": "r²SCAN", "program": "dft", "energy_above_hull_meV_per_atom": 0, "magnetic_order": "none"}, "notes_on_the_results": {"notes": ["Every transition is moved up by 1.00 eV, which makes the least direct gap 4.90 eV, as in HSE06. The band gap in HSE06 is 4.77 eV, and without phonons nothing is absorbed between the two.", "The transition across r²SCAN's least direct gap, at X, is weak: its Kane energy 2|p|²/m is 0.02 eV, as a mean over polarisations. That is summed over the 2 transitions within about 0.03 eV of the lowest. The first transition at that point whose mean Kane energy is 1 eV or more lies 1.00 eV higher.", "Direct absorption that is under 1 per μm, but can still matter in a thick piece, begins at the least direct gap of 4.90 eV.", "Up to 12 eV, the mean ε₂, smoothed by 0.1 eV, has 6 peaks, of which the lowest in energy and the most prominent are 5.3 at 6.6 eV, 8.4 at 7.3 eV, 5.6 at 10.5 eV and 6.4 at 11.6 eV.", "Spin–orbit coupling, which is left out, narrows the least direct gap by 0.29 eV, and may move the onsets by as much."]}, "run_times": {"this_property": ["HSE06 single point with band energies (9 atoms, 4×4×4 k-mesh, bands at 1 k-point): 5 s on 16 vCPUs (AMD EPYC).", "r²SCAN single point with independent-particle optics (9 atoms, 6×6×6 k-mesh, 50 bands, k·p interpolation between the k-points): 17 s on 4 vCPUs (Intel Xeon).", "r²SCAN single point with independent-particle optics (9 atoms, 6×6×6 k-mesh, 1 k-point for the optics, 25 empty bands): 7 s on 4 vCPUs (Intel Xeon).", "Together these used 2.9 vCPU-minutes."]}}